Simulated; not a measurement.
{"step": "W(CH3)(CH)* → W(CH)* + CH3*", "face": "W(110)", "about": "Part of a network of reactions for the thermal atomic layer deposition of W on itself. The slab was cut from the crystal at rev-vdW-DF2's lattice (a = 3.172 Å), and is 6.7 Å thick, with its lowest 50% of atoms held. In rev-vdW-DF2's tests of this slab with Cl, CO and an adatom, a finer k-mesh than the energies' moved an energy of adsorption by up to 0.04 eV (2.1%), a wider cell (where the site was the same) by 0.010 eV (0.5%), and more held layers by 0.02 eV (0.8%), where the percentages are of those energies' mean size.", "method": "Plane-wave PAW DFT in our DFT code. rev-vdW-DF2 made the structures and vibrations, from starts that learned potentials proposed, and r²SCAN+rVV10, optB88-vdW and RPBE are single points on those structures. optB88-vdW is close kin to rev-vdW-DF2, so their agreement shows little, and RPBE has no dispersion, so it binds large fragments too weakly. A star marks what is adsorbed. Each fragment is alone in its cell on a clean face, where a film that grows is crowded and rough. Energies are electronic, with no zero-point energy unless they say so. The slab is W64, with its lowest 32 atoms held, in a cell of 1.14 nm² by 22.5 Å, with a dipole correction. Its k-mesh is 3×3 for structures and 3×3 for energies, which are extrapolated from a Gaussian smearing of 0.2 eV. Each energy had a search for lower electronic states. rev-vdW-DF2's also tested for a magnet, and the other methods have spin only where it found one. Wavenumbers are with the slab held still, so by the reduced mass the stretch of a bond to one of its atoms is too low, by up to about half where that atom is much the lighter. Reactants and products are each at their lowest found, and apart, from runs that aren't among those timed here. Atoms count as bonded within 1.22 times the sum of their covalent radii plus 0.1 Å, and hollows of different stacking aren't told apart.", "search": "The learned potential PET-MAD began 18 scans and 40 guesses with the bonds half made, and refined the lowest, which it also tried at 24 other places. Another learned potential climbed from 32 copies of the lowest tops. DFT tried 3 of the lowest paths, and a lower one may exist. Moves between sites and conformers are taken to be faster than the step. One calculator jumped between all these structures, which is the likely cause of any warning on its trajectory's energy.", "known_errors": ["Against 15 barriers of small molecules on Ru, Rh, Ir and NiAl, derived from measurements (three are those of functionals that match molecular beams, one of them RPBE), the mean absolute error was 0.41 eV (46% of the mean size) in rev-vdW-DF2, 0.50 (55%) in r²SCAN+rVV10, 0.35 (39%) in optB88-vdW and 0.16 (18%) in RPBE. On average rev-vdW-DF2 put the 7 from the gas 0.56 eV (77%) too low, the 5 splittings on the surface 0.29 eV (31%) too low and the 3 recombinations 0.28 eV (22%) too high. In rev-vdW-DF2, 29 differences between them of over 0.2 eV (0.87 on average) were 58% off, and 86% had the right sign. So rev-vdW-DF2 missed our pass mark (0.2 eV and 25%, with differences under 50% off and 85% right in sign). RPBE met it. Trends between faces are barely tested. No measured case had a halogen, a precursor or a large ligand, or was on Mo or a silicide.", "In all 26 whole reactions that were checked against tabulated enthalpies (of metal halides, carbonyls and RuO₄), all four methods put the way from the gaseous precursor to the film too far uphill, by a mean 1.6 to 1.9 eV a molecule (47% to 57% of the mean size). Their spread doesn't show this error, and how it's shared among the steps is unknown.", "A random 162 steps were searched again on PET-MAD alone, about three times as hard and from another seed. In rev-vdW-DF2 its top was over 0.1 eV lower (about 14% of a typical barrier) in 24, and that much higher in 11. Only 10 of the lower ones were converged saddles that lead to the products, and those were at most 0.5 eV lower.", "As a test of the program alone, VASP made r²SCAN+rVV10 single points on the same structures for 1099 steps of smaller fragments without spin. Its barriers differed from our DFT code's by a mean 0.004 eV (0.6% of their mean size), and by at most 0.03."], "outcome": "The top is a saddle that was converged on DFT's forces, with a negative curvature along its mode. DFT relaxations from its two sides gave the structures before and after it. Those could stop at 0.05 eV/Å, so either may be a shelf and no true minimum.", "top_above_the_reactants_eV": {"rev-vdW-DF2": 0.6, "r²SCAN+rVV10": 0.68, "optB88-vdW": 0.59, "RPBE": 0.68, "range": "0.09 eV, 14% of their mean size (0.09 eV without RPBE)"}, "reaction_energy_eV": {"rev-vdW-DF2": 0.14, "r²SCAN+rVV10": 0.09, "optB88-vdW": 0.2, "RPBE": 0.23, "range": "0.14 eV, 85% of their mean size (0.11 eV without RPBE)", "signs": "agree"}, "rates": {"about": "By transition-state theory, at kT/h over the highest in free energy of the top and the two sides, with no tunnelling, diffusion or count of equivalent paths. Where two fragments meet, a constant is per site, and is to be multiplied by both coverages. The adsorbate's atoms vibrate harmonically on a rigid slab, with imaginary modes and those under 50 cm⁻¹ raised to that, which understates the entropy of what is loosely bound.", "°C": [200, 300, 400], "forward": {"rev-vdW-DF2_zero_point_change_to_the_top_eV": -0.01, "rev-vdW-DF2_prefactor_over_the_top_at_300_°C_per_s": "4.7e+12", "log10_rate_constant_per_s": {"rev-vdW-DF2": [6.3, 7.5, 8.2], "r²SCAN+rVV10": [5.5, 6.8, 7.6], "optB88-vdW": [6.4, 7.5, 8.3], "RPBE": [5.5, 6.7, 7.6], "range": [0.9, 0.8, 0.7], "range_without_RPBE": [0.9, 0.7, 0.7]}}, "backward": {"rev-vdW-DF2_zero_point_change_to_the_top_eV": 0.0, "rev-vdW-DF2_prefactor_over_the_top_at_300_°C_per_s": "5.8e+12", "log10_rate_constant_per_s": {"rev-vdW-DF2": [7.8, 8.7, 9.3], "r²SCAN+rVV10": [6.5, 7.6, 8.4], "optB88-vdW": [8.6, 9.3, 9.8], "RPBE": [7.9, 8.8, 9.4], "range": [2.1, 1.7, 1.4], "range_without_RPBE": [2.1, 1.7, 1.4]}}}, "in_rev-vdW-DF2": {"apart": {"W(CH3)(CH)*": "W to 4 W; C to 1 W; H to 1 W; C to 3 W", "W(CH)*": "W to 4 W; C to 3 W", "CH3*": "C to 3 W"}, "along_the_path": {"before": {"eV_against_the_top_on_the_structures_mesh": -0.6, "parting_W1–C2_Å": 2.15, "bonded": "W to 4 W; C to 1 W; H to 1 W; C to 3 W"}, "top": {"eV_against_the_top_on_the_structures_mesh": 0.0, "parting_W1–C2_Å": 2.93, "bonded": "W to 4 W; C to 2 W; C to 3 W"}, "after": {"eV_against_the_top_on_the_structures_mesh": -0.33, "parting_W1–C2_Å": 4.09, "bonded": "W to 4 W; C to 3 W (×2)"}}, "at_the_top": {"bonds_to_the_slab_Å": {"W1–W(s)": [2.47, 2.5, 2.74, 3.03], "C2–W(s)": [2.26, 2.67], "C6–W(s)": [2.16, 2.19, 2.32]}, "own_bonds_Å": {"C2–H3": 1.1, "C2–H4": 1.15, "C2–H5": 1.13, "W1–C6": 2.18, "C6–H7": 1.11}, "bader_charge_e": -1.32, "bader_charges_e": {"W1": 0.26, "C2": -0.42, "H3": 0.02, "H4": -0.05, "H5": -0.05, "C6": -1.13, "H7": 0.05}, "work_function_eV": {"clean": 5.02, "with_it": 4.33}, "d_band_centre_of_the_bonded_atoms_when_clean_eV": 0.0, "largest_move_of_a_slab_atom_Å": 0.12, "wavenumbers_cm-1": "140i 80 106 146 174 343 345 392 405 535 587 612 637 656 1238 1300 1364 2469 2663 2905 2966", "structure_Å": "W1 0.00 0.00 1.87; C2 -1.93 2.19 2.13; H3 -2.77 1.75 2.70; H4 -2.10 3.32 2.21; H5 -1.00 2.13 2.77; C6 0.57 -2.07 1.49; H7 0.56 -2.61 2.46; W(s) -0.84 -1.35 -0.02; W(s) -1.66 1.26 0.09; W(s) 2.05 -1.36 0.10; W(s) 1.13 1.24 0.01; W(s) -2.54 3.82 0.10; W(s) 0.21 -3.89 0.10"}}, "run_times": ["a search for a fragment's poses with the learned potential PET-MAD (71 atoms): 352 s on 16 vCPUs (AMD EPYC).", "a search for a step's saddles with the learned potential PET-MAD (71 atoms): 696 s on 16 vCPUs (Intel Xeon).", "rev-vdW-DF2 search for a saddle and its ends in our DFT code, with the learned potential PET-MAD choosing the steps (71 atoms): 1,588 s on 16 vCPUs (Intel Xeon).", "rev-vdW-DF2 relaxation of a slab in our DFT code (64 atoms): 78 s on 16 vCPUs (Intel Xeon).", "rev-vdW-DF2 single point on a slab in our DFT code, with a search for lower electronic states, 3 runs (64 to 71 atoms): 35 to 434 s each on 16 vCPUs (AMD EPYC).", "r²SCAN+rVV10 single point on a slab in our DFT code, with a search for lower electronic states, 2 runs (64 to 71 atoms): 183 to 196 s each on 16 vCPUs (Intel Xeon).", "optB88-vdW single point on a slab in our DFT code, with a search for lower electronic states, 2 runs (64 to 71 atoms): 48 to 75 s each on 16 vCPUs (AMD EPYC).", "RPBE single point on a slab in our DFT code, with a search for lower electronic states, 2 runs (64 to 71 atoms): 36 to 82 s each on 16 vCPUs (AMD EPYC, Intel Xeon).", "searches for saddles and their ends with a learned potential, and not DFT (71 atoms): 20 s on one shared H100.", "rev-vdW-DF2 force constants of an adsorbate by finite differences in our DFT code, 2 runs (71 atoms): 474 to 1,275 s each on 16 vCPUs (AMD EPYC, Intel Xeon)."]}